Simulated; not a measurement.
{"formula": "Rb3(B12H12)At", "space_group": "R-3m", "property": "refractive index and optical absorption", "method": {"name": "r²SCAN by independent particles, moved to HSE06's gap, without excitons, local fields, phonons or spin–orbit coupling", "program": "dft", "known_error": "In our tests on 54 crystals with direct gaps over 1.2 eV, it missed the refractive index measured below the gap by 3% on average, while Abbe numbers were about a quarter too high, and absorption near the edge was often only half the measured."}, "notes": ["If p, d or f levels of At form a band edge, spin–orbit coupling mixes them, which can brighten a weak or forbidden transition, though not one that parity forbids.", "The onsets rest on HSE06's gap, which is too narrow in such halides, and leave out excitons, which lower a real edge and so take back part of that error. In our tests on five, that gap lay from 1.5 eV under the measured edge of absorption to 0.3 above it.", "The remaining notes are on the crystal's structure and ground state.", "Nearly all the compounds of At from which the hull is built are copies of like elements' compounds, so a missing competing phase is likelier than usual.", "Spin–orbit coupling, left out unless a result names it, is strong in At. In our r²SCAN tests it raised four astatides' formation energies by 0.2 eV per At atom, lowered KAtF₄'s by as much, and narrowed the astatides' gaps by up to 0.9 eV.", "The gap in r²SCAN is typically 20 to 30% too narrow, by our tests.", "With spin–orbit coupling a gap in r²SCAN is usually too narrow, so it needn't be nearer the real one than the gap without."], "caution": "Some of these results are doubtful; see the notes after them.", "values": {"refractive_index_at_long_wavelengths": 1.79, "electronic_permittivity": 3.19, "refractive_index_at_589_nm": 1.82, "refractive_index_at_589_nm_by_polarisation": {"across c": 1.82, "along c": 1.81}, "birefringence_at_long_wavelengths": 0.009, "birefringence_at_589_nm": 0.011, "abbe_number": 35, "onset_of_direct_absorption_at_1_per_μm_eV": 5.37, "onset_above_band_gap_eV": 0.12, "onset_of_direct_absorption_at_10_per_μm_eV": 6.26, "direct_absorption_at_589_nm_per_μm": 0, "efficiency_of_an_ideal_solar_cell_0.5_μm_thick_by_direct_absorption_percent": 0.0}, "structure": {"cell": {"a": 10.507, "c": 11.559}, "sites": [["Rb", "9d", 0.5, 0, 0.5], ["B", "18h", 0.0563, 0.9437, 0.3837], ["B", "18h", 0.0912, 0.9088, 0.5275], ["H", "18h", 0.0964, 0.9036, 0.3015], ["H", "18h", 0.1559, 0.8441, 0.5478], ["At", "3a", 0, 0, 0]], "relaxed_in": "r²SCAN", "starting_structure": "a guess, made by putting other elements into another crystal's structure, with its cell estimated from like compounds, by learned potentials and a fit to DFT's volumes"}, "ground_state": {"method": "r²SCAN", "program": "dft", "energy_above_hull_meV_per_atom": 6, "magnetic_order": "none"}, "notes_on_the_results": {"notes": ["Every transition is moved up by 0.51 eV, which makes the least direct gap 5.25 eV, as in HSE06. That is also its band gap.", "The transition across r²SCAN's least direct gap, at Γ, is weak: its Kane energy 2|p|²/m is 0.92 eV, as a mean over polarisations (0.00 across c and 2.8 along c). The first transition at that point whose mean Kane energy is 1 eV or more lies 0.11 eV higher.", "The polarisations' onsets lie close together: their spread, from where one reaches 1 per μm to where all do, is 0.07 eV.", "Up to 12 eV, the mean ε₂, smoothed by 0.1 eV, has peaks of 8.8 at 8.0 eV, 4.5 at 8.9 eV and 4.9 at 10.1 eV.", "Spin–orbit coupling, which is left out, narrows the least direct gap by 0.74 eV, and may move the onsets by as much."]}, "run_times": {"this_property": ["HSE06 single point with band energies (28 atoms, 3×3×3 k-mesh, bands at 4 k-points): 31 s on 16 vCPUs (AMD EPYC).", "r²SCAN single point with independent-particle optics, 2 runs (28 atoms, 54 k-points): 29 s (1 k-point for the optics, 52 empty bands) and 7.8 min (81 empty bands, k·p interpolation between the k-points) on 4 vCPUs.", "Together these used 41 vCPU-minutes."]}}